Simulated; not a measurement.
{"formula": "CrMnFe2", "space_group": "Immm", "property": "relaxed structure and formation energy", "method": {"name": "r²SCAN", "program": "dft", "known_error": "On magnetic metals in our tests, it missed measured formation enthalpies by 0.08 eV per atom and volumes by 2% on average. Its competing phases and elements may have used any of our builds. Put on one zero, their energies agreed within 0.13 meV per atom in nine of ten, but about one magnetic run in fifty ended in another state."}, "notes": ["A learned potential took the relaxation's first steps, and DFT finished it. No distortion of lower symmetry was looked for, except any that an order of spins or orbitals brings, so the crystal may be unstable against one.", "The hull is built from a list of measured and predicted phases of these elements, in the same method. Most of those were relaxed by a learned potential and then loosely by DFT, which in a few left the potential's cell as it was.", "In our tests the cohesive energies of 22 transition metals missed by 0.4 eV per atom on average, and a compound carries its elements' errors in proportion.", "The states at the Fermi level are averaged over about 0.1 eV.", "Our list of phases has no other structure of this formula, so none was compared.", "r²SCAN puts the magnetic metals Cr, Fe and Co too low in energy beside many of their compounds, so one that has been made can seem unstable, most of all where that element is among its competing phases. In our tests, the formation energies of CoSb, Co₂P, Zr₂Co, HfCo₂, FeGe, FeSi and Cr₃Si lay about 0.1 to 0.2 eV per atom above measured ones, but those of Pt's alloys with Cr or Fe (CrPt₃, FePt, FePt₃ and Fe₃Pt) lay about as far below.", "r²SCAN can give a metal moments that are too large, or that the real one lacks, and can choose the wrong order."], "values": {"formation_energy_eV_per_atom": 0.052, "energy_above_hull_meV_per_atom": 52, "cohesive_energy_eV_per_atom": 3.96, "band_gap_eV": 0.0, "states_at_fermi_level_per_eV_per_atom": 0.39, "unenhanced_sommerfeld_coefficient_mJ_per_K2_per_mol_of_atoms": 0.91, "density_g_per_cm3": 7.31, "volume_Å3_per_atom": 12.41, "magnetic_order": "ferrimagnetic", "kind_of_order_is_decided_in_this_method": true, "net_moment_μB_per_formula_unit": 5.86, "dimensions_of_bonding": 3, "is_polar": false, "nearest_neighbours_Å": {"Cr–Mn": 2.48, "Fe–Fe": 2.48}, "neighbours": {"Cr": "4 Mn at 2.48 Å, 8 Fe (4 at 2.56 and 4 at 2.91 Å) and 2 Cr at 2.97 Å", "Mn": "4 Cr at 2.48 Å, 8 Fe (4 at 2.60 and 4 at 2.88 Å) and 2 Mn at 2.97 Å", "Fe": "4 Fe at 2.48 Å, 4 Cr (2 at 2.56 and 2 at 2.91 Å) and 4 Mn (2 at 2.60 and 2 at 2.88 Å)"}, "lowest_mixture_of_other_formulas": [{"formula": "Fe", "share_of_atoms": 0.5}, {"formula": "Cr", "share_of_atoms": 0.25}, {"formula": "Mn", "share_of_atoms": 0.25}], "energy_above_that_mixture_meV_per_atom": 52}, "structure": {"cell": {"a": 2.968, "b": 3.965, "c": 8.439}, "sites": [["Cr", "2a", 0, 0, 0], ["Mn", "2c", 0.5, 0.5, 0], ["Fe", "4j", 0.5, 0, 0.2469]], "relaxed_in": "r²SCAN", "before_relaxation": {"source": "a calculated one from the Alexandria database", "space_group": "Immm", "cell": {"a": 2.911, "b": 3.936, "c": 8.143}, "sites": [["Cr", "2a", 0, 0, 0], ["Mn", "2c", 0.5, 0.5, 0], ["Fe", "4j", 0.5, 0, 0.2466]]}}, "notes_on_the_results": {"notes": ["The formation energy is relative to antiferromagnetic bcc Cr, antiferromagnetic δ-Mn (lower in r²SCAN than its usual form) and ferromagnetic bcc Fe."]}, "run_times": {"relaxation_and_ground_state": ["The learned potential PET-OMat, first guess at the structure, which DFT may not use (4 atoms): 8 s on 4 vCPUs (Intel Xeon).", "r²SCAN single point, 2 runs (4 atoms, spin-polarised): 11 s (192 k-points) and 2.2 min (960 k-points, light settings) on 4 vCPUs (Intel Xeon).", "r²SCAN relaxation, 4 runs (spin-polarised): from 5 s (4 atoms, 960 k-points, 7 steps) to 33 s (4 atoms, 4,320 k-points, 5 steps) on 16 vCPUs, summing to 90 s.", "r²SCAN single point, 11 runs (spin-polarised, light settings): from 10 s (4 atoms, 960 k-points) to 37 s (8 atoms, 480 k-points) on 4 vCPUs (Intel Xeon), summing to 3.6 min.", "r²SCAN single point, 6 runs (8 atoms, spin-polarised): from 6 s (480 k-points, light settings) to 36 s (864 k-points) on 16 vCPUs, summing to 90 s.", "r²SCAN single point with band energies (4 atoms, 4,320 k-points, bands at 645 k-points, spin-polarised): 14 s on 16 vCPUs (AMD EPYC).", "Together these used 76 vCPU-minutes."]}}